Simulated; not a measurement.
{"formula": "Pb7Cl2F12", "space_group": "P-6", "property": "refractive index and optical absorption", "method": {"name": "r²SCAN with spin–orbit coupling, by independent particles, with the shift that would give HSE06's gap without the coupling, and without excitons, local fields or phonons", "program": "dft", "known_error": "In our tests it missed 15 measured gaps of compounds of Tl, Pb or Bi by 0.4 eV on average, mostly too low, and eight refractive indices were 4% too high."}, "notes": ["Each transition is smeared by 0.1 eV, which limits how well an onset is placed.", "In our tests on five halides of Tl or Pb, HSE06's gap with the coupling was 0.4 to 1.0 eV narrower than the measured one.", "The remaining notes are on the crystal's structure and ground state.", "Without spin–orbit coupling, the gap in r²SCAN of a halide of Tl or Pb is typically about 10% too narrow.", "With spin–orbit coupling a gap in r²SCAN is usually too narrow, so it needn't be nearer the real one than the gap without."], "structure": {"cell": {"a": 10.253, "c": 3.972}, "sites": [["Pb", "1a", 0, 0, 0], ["Pb", "3j", 0.4147, 0.1069, 0], ["Pb", "3k", 0.1132, 0.7143, 0.5], ["Cl", "1c", "1/3", "2/3", 0], ["Cl", "1f", "2/3", "1/3", 0.5], ["F", "3j", 0.1135, 0.278, 0], ["F", "3j", 0.432, 0.3836, 0], ["F", "3k", 0.0374, 0.4254, 0.5], ["F", "3k", 0.2073, 0.1302, 0.5]], "relaxed_in": "r²SCAN", "starting_structure": "a measured one from the Crystallography Open Database"}, "values": {"refractive_index_at_long_wavelengths": 1.96, "electronic_permittivity": 3.84, "refractive_index_at_589_nm": 2.01, "refractive_index_at_589_nm_by_polarisation": {"across c": 2.0, "along c": 2.03}, "birefringence_at_long_wavelengths": 0.031, "birefringence_at_589_nm": 0.036, "abbe_number": 27, "onset_of_direct_absorption_at_1_per_μm_eV": 5.0, "onset_above_band_gap_eV": 0.06, "onset_of_direct_absorption_at_10_per_μm_eV": 5.26, "direct_absorption_at_589_nm_per_μm": 0, "efficiency_of_an_ideal_solar_cell_0.5_μm_thick_by_direct_absorption_percent": 0.0}, "ground_state": {"method": "r²SCAN", "program": "dft", "energy_above_hull_meV_per_atom": 0, "magnetic_order": "none"}, "notes_on_the_results": {"notes": ["Every transition is moved up by 0.71 eV, which without the coupling would make the least direct gap 5.42 eV, as in HSE06. The coupling narrows r²SCAN's least direct gap by 0.43 eV, to 4.28 eV, which the shift makes 4.99 eV. It narrows r²SCAN's band gap by 0.45 eV, and the same change turns the 5.39 eV in HSE06 into 4.94 eV.", "The polarisations' onsets lie close together: their spread, from where one reaches 1 per μm to where all do, is 0.01 eV.", "Up to 12 eV, the mean ε₂, smoothed, has peaks of 5.9 at 6.0 eV and 5.6 at 8.0 eV.", "Without the coupling, by the same functional and shift, absorption would reach 1 per μm at 5.45 eV, which is 0.06 eV above its band gap of 5.39 eV; the index at 589 nm would be 1.97; the Abbe number would be 32.1; a film's efficiency would be 0.0%."]}, "run_times": {"this_property": ["r²SCAN single point, 2 runs (21 atoms): 17 s (54 k-points) and 32 s (160 k-points) on 4 vCPUs (AMD EPYC).", "HSE06 single point with band energies (21 atoms, 20 k-points, bands at 5 k-points): 68 s on 16 vCPUs (AMD EPYC).", "r²SCAN+SOC single point with band energies (21 atoms, 54 k-points, with a search for the band edges over many further k-points): 37 s on 16 vCPUs (AMD EPYC).", "r²SCAN+SOC single point with independent-particle optics (21 atoms, 72 k-points, 1,944-point k-mesh for the optics, 146 empty bands): 35 min on 32 vCPUs (AMD EPYC).", "r²SCAN single point with independent-particle optics (21 atoms, 72 k-points, 1,944-point k-mesh for the optics, 73 empty bands): 5.7 min on 16 vCPUs (AMD EPYC).", "r²SCAN single point with independent-particle optics (21 atoms, 63 k-points, 73 empty bands): 18 min on 4 vCPUs (AMD EPYC).", "Together these used 22 vCPU-hours."]}}